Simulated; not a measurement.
{"formula": "BaZr2O5", "space_group": "C2/m", "property": "lattice thermal conductivity", "of": {"temperature_K": 600}, "method": {"name": "the phonons' Boltzmann equation with three-phonon, four-phonon and isotope scattering, and wave-like tunnelling between branches, on forces from r²SCAN", "program": "The DFT code, phono3py 4.13 and FourPhonon 1.3, with our own scripts for the force constants", "known_error": "In our tests near 300 K, some in PBEsol, crystals that were too anharmonic for this method or had imaginary modes came out at 0.3 to 4 times the measured value."}, "notes": ["The crystal is taken as perfectly ordered, and any mixing of its elements on one kind of site, as in a solid solution, would usually lower the conductivity, and greatly if their masses differ widely.", "An element's sites are numbered in the order in which the structure lists them.", "Wavevectors q are in the reciprocal axes of the conventional cell.", "The remaining notes are on the crystal's structure and ground state.", "The gap in r²SCAN is typically 20 to 30% too narrow, by our tests."], "caution": "Some of these results are doubtful; see the notes after them.", "values": {"conductivity_W_per_m_K": null}, "structure": {"cell": {"a": 18.38, "b": 4.127, "c": 9.874, "beta": 102.17}, "sites": [["Ba", "2a", 0, 0, 0], ["Ba", "4i", 0.1494, 0, 0.5028], ["Zr", "4i", 0.2924, 0, 0.1292], ["Zr", "4i", 0.3421, 0, 0.8159], ["Zr", "4i", 0.4624, 0, 0.2915], ["O", "2d", 0, 0.5, 0.5], ["O", "4i", 0.0379, 0, 0.7231], ["O", "4i", 0.1765, 0, 0.1629], ["O", "4i", 0.2377, 0, 0.8991], ["O", "4i", 0.2983, 0, 0.6196], ["O", "4i", 0.35, 0, 0.3198], ["O", "4i", 0.3873, 0, 0.0617], ["O", "4i", 0.4497, 0, 0.8111]], "relaxed_in": "r²SCAN", "starting_structure": "a guess, made by putting other elements into another crystal's structure, and relaxing or resizing it with learned potentials"}, "ground_state": {"method": "r²SCAN", "program": "dft", "energy_above_hull_meV_per_atom": 88, "magnetic_order": "none"}, "notes_on_the_results": {"notes": ["The conductivity isn't settled, since at 600 K the calculated widths of its phonons are on average 11.2% of their frequencies, and we trust this perturbation theory only up to 8%. The fitted force constants give no imaginary phonon.", "The solution itself came to 1.31 W/(m K), as a mean over directions. That and the figures below may be far off, and count as no values. In our tests, crystals that were too anharmonic mostly came out at 0.4 to 0.9 times their measured conductivities, but CuI at 4 times. The force constants were fitted to the forces in 70 randomly displaced supercells, with Born charges found by perturbation theory with r²SCAN.", "By direction, the solution came to 1.01 W/(m K) along a, 1.75 along b and 1.20 along c, and its principal values are 0.97, 1.21 and 1.75. The lowest lies 10° from the normal to b and c.", "The heat capacity is 2.55 MJ/(m³ K). In displacements as large as classical thermal motion's, the cubic forces are 21% of the harmonic ones. The strongest bonds set that figure, which says little of a loosely held atom. Over all the modes, most of which carry little heat, the phonons' widths are on average 11.2% of their frequencies. Four-phonon collisions make 25% of the scattering of those that carry the heat.", "Half of the heat is carried by phonons below 119 cm⁻¹, and nine tenths below 523, in a spectrum that reaches 809. Half is carried by free paths of over 0.69 nm, in modes that hold 6.0% of the heat capacity. Half is carried by phonons that are faster than 2.3 km/s, and half by those that live longer than 0.37 ps. These medians follow whichever modes still carry the heat, so more scattering can raise them.", "By frequency, in steps of 100 cm⁻¹ from zero, the shares of the heat are 45, 17, 11, 8, 6, 6 and 4%, with 3% above 700. By branch, counted from the lowest at each wavevector, the first 6 carry 3, 13, 11, 6, 4 and 2%, and the other 66 together 61%.", "These are the 8 modes with the largest shares of the heat on this mesh of 270 wavevectors, each with its number of equivalent wavevectors, its frequency, speed and lifetime, and their joint share: branch 2 at q = (1/3, 0, −1/5), ×2, 30 cm⁻¹, 3.6 km/s, 11 ps, 3.8%; branch 3 at q = (0, 1/9, 0), ×2, 34 cm⁻¹, 3.4 km/s, 7.0 ps, 3.2%; branch 5 at q = (0, 1/9, 0), ×2, 59 cm⁻¹, 5.1 km/s, 2.3 ps, 2.3%; branch 3 at q = (1/3, 0, 1/5), ×2, 32 cm⁻¹, 3.0 km/s, 11 ps, 2.2%; branch 2 at q = (0, 0, 1/5), ×2, 25 cm⁻¹, 3.6 km/s, 5.8 ps, 2.1%; branch 4 at q = (0, 0, 1/5), ×2, 35 cm⁻¹, 4.9 km/s, 3.0 ps, 2.0%; branch 2 at q = (1/3, 0, 0), ×2, 19 cm⁻¹, 2.9 km/s, 6.9 ps, 1.4%; branch 2 at q = (1/3, 1/9, 0), ×4, 36 cm⁻¹, 3.0 km/s, 2.1 ps, 1.1%. The modes nearest Γ also stand for the longer waves that the mesh misses, so their shares, and those of the lowest frequencies, depend on the mesh. The four-phonon rates are sampled at random, so the lifetime and share of a mode that is scattered mostly that way can be far off.", "It would be 20% higher without four-phonon scattering, the same with one isotope of each element, and the same by relaxation times, which treat every collision as resisting the flow. Tunnelling between modes gives 61% of it, or 0.80 W/(m K), which is left out of the shares of the heat above. Our own correction for the longest sound waves, which phono3py's mesh samples poorly, gives 4% of the conductivity. In grains of 100 nm, whose walls scatter every phonon, it is 1.28 W/(m K), or 98% as much. Of the heat in those grains, tunnelling aside, half is carried below 131 cm⁻¹ and nine tenths below 528, and the lowest three branches carry 24%. With the bulk crystal's tunnelling, the conductivity within such a grain is 0.99 W/(m K) along a, 1.72 along b and 1.16 along c. Tunnelling isn't calculated again for the mean values without four-phonon scattering, with one isotope of each element and in grains, but is held at 0.80 W/(m K).", "By the fitted force constants, the lowest optical mode at Γ is 13 cm⁻¹, moving the atoms mostly along a, with 62% of its kinetic energy on Ba (62% on Ba2), 21% on O (12% on O1) and 18% on Zr; and the lowest mode of the waves that double the cell, at q = (0, 0, 1/2), is 25 cm⁻¹, moving the atoms mostly along a, with 93% of its kinetic energy on Ba (93% on Ba2). Under 40 cm⁻¹ the fit can be off by tens of cm⁻¹, and can hide a weak instability.", "At 600 K its phonons are strongly damped. Heat then also shifts their frequencies, which is left out, and can change the value by a third or more.", "A separate calculation of its harmonic spectrum, by frozen waves, found no imaginary mode at its own wavevectors."]}, "run_times": {"this_property": ["Drawing of randomly displaced supercells: 3 s on 4 vCPUs (AMD EPYC).", "r²SCAN single point, 72 runs: from 10 s (72 atoms, 4 k-points) to 49 s (120 atoms, 2×2×2 k-mesh) on 16 vCPUs (AMD EPYC), summing to 22 min.", "r²SCAN single point, 2 runs (120 atoms, 1 k-point): 23 to 26 s each on 4 vCPUs (AMD EPYC).", "r²SCAN DFPT permittivity and Born charges with their ground state (24 atoms, 24 k-points, further k-points of its own for the field's response): 23 s on 16 vCPUs (AMD EPYC).", "phono3py and FourPhonon, phonon Boltzmann transport with three-phonon scattering and randomly sampled four-phonon processes, after a fit of force constants to given forces (24 atoms, 270 three-phonon q-points): 9.5 min on 16 vCPUs (AMD EPYC).", "Together these used 8.6 vCPU-hours."]}}